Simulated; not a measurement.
{"formula": "Ba3ScSn2O9", "space_group": "P-3m1", "property": "orbital make-up of the electronic states", "method": {"name": "r²SCAN, with Löwdin's projections of the states", "program": "our DFT code", "known_error": "In our tests on 61 crystals, our DFT code and VASP agreed within 0.05 eV on a centre and 1 point on a share nine times in ten, but another choice of orbitals often changes a share by 10 to 60% of itself, and typically moves a centre by 0.1 eV, or by 0.3 for an early metal's d and 0.7 for a metal's p."}, "notes": ["Our DFT code projects the states on free atoms' orbitals, made orthogonal by Löwdin's method, and our own script averages over energy, so counts and shares are approximate.", "A shell's centre is the mean energy of the middle 80% of its filled states, over all its element's atoms, and its marks are the means around their 10% and 90% points. Its count includes its share of the bonds, so a formally empty shell has one too.", "What a shell has below the lowest energy that is counted, as in the 2s bands of N, O and F, is left out, so its count can be short.", "Energies are from the Fermi level, and states are counted down to −12 eV, or −17 for Ba 5p and Sn 5s. A shell may have gaps between its marks, so its centre is a mean and needn't be a level. Weight in a distant band can pull a mark far out, and the centre too.", "Densities of states are of both spins, and are converged to about 5%, except beside narrow peaks and in dips. Those at the Fermi level are averaged over about 0.1 eV, so beside a steep edge they take in its tail.", "The rest of the states lies in shells that aren't named, such as most elements' outer s, or in no orbital, as between the atoms. Most metals' empty p shells aren't projected on, so their neighbours' counts and shares take in part of that weight.", "The empty d shell of Ba is projected on for the shares, and not for the counts.", "The d shells of Ba and Sc are wide enough to take in part of the neighbours' states, so their weight in the filled states and at the Fermi level can be too high.", "These states are calculated without spin–orbit coupling, which would split Ba 5p and Sn 5p.", "The remaining notes are on the crystal's structure and ground state.", "r²SCAN can give a metal moments that are too large, or that the real one lacks, and can choose the wrong order."], "caution": "The crystal's structure or ground state is in some doubt; see the notes after the results.", "values": {"filled_shells": {"Ba 5p": {"electrons_per_atom": 5.9, "centre_eV": -10.24, "lower_mark_eV": -10.5, "upper_mark_eV": -9.3}, "Sc 3d": {"electrons_per_atom": 1.3, "centre_eV": -2.14, "lower_mark_eV": -4.8, "upper_mark_eV": -1.0}, "Sn 5s": {"electrons_per_atom": 0.6, "centre_eV": -6.16, "lower_mark_eV": -7.2, "upper_mark_eV": -4.6}, "Sn 5p": {"electrons_per_atom": 0.9, "centre_eV": -3.5, "lower_mark_eV": -6.0, "upper_mark_eV": -1.9}, "O 2p": {"electrons_per_atom": 5.1, "centre_eV": -1.55, "lower_mark_eV": -4.2, "upper_mark_eV": -0.4}}, "states_at_the_fermi_level_per_eV_per_atom": 0.41, "mean_states_per_eV_per_atom_in_ranges_from_the_fermi_level": {"−1.5 to 0 eV": 1.19, "−0.3 to 0 eV": 0.8, "0 to 0.3 eV": 0.23, "0 to 1.5 eV": 0.045}, "shares_at_the_fermi_level_percent": {"O 2p": 96, "Ba 5d": 2, "the rest": 2}, "states_at_the_fermi_level_per_eV_per_atom_of_its_element": {"Ba 5d": 0.033, "Sc 3d": 0.013, "Sn 5s": 0.0, "Sn 5p": 0.01, "O 2p": 0.66}}, "structure": {"cell": {"a": 5.869, "c": 7.194}, "sites": [["Ba", "1a", 0, 0, 0], ["Ba", "2d", "1/3", "2/3", 0.3361], ["Sc", "1b", 0, 0, 0.5], ["Sn", "2d", "1/3", "2/3", 0.8329], ["O", "3e", 0.5, 0, 0], ["O", "6i", 0.1681, 0.8319, 0.6693]], "relaxed_in": "r²SCAN", "starting_structure": "a calculated one from the Alexandria database"}, "ground_state": {"method": "r²SCAN", "program": "our DFT code", "energy_above_hull_meV_per_atom": 14, "magnetic_order": "ferromagnetic", "kind_of_order_is_decided_in_this_method": false}, "notes_on_the_results": {"notes": ["Within 1.5 eV of the Fermi level the density of states, per eV and atom and averaged over about 0.1 eV, is highest (1.62) at the lower end of that range. Within 1.5 eV of the Fermi level it is lowest (0.000) at the upper end of that range.", "The remaining notes are on the crystal's structure and ground state.", "The magnetic order is undecided, since the lowest states are too close to rank with confidence.", "The ground state's Fermi level lies about 0.2 eV below a gap of about 3.4 eV, with 1 hole between them for every 15 atoms. The crystal's carriers and moments are those of holes in its anions' p bands. A functional without exact exchange spreads such holes too far, and so can a hybrid on the same symmetric structure. A real crystal would probably trap them, on single anions or in bonds between two, and not be a magnetic metal."]}, "run_times": {"this_property": ["Our DFT code, r²SCAN single point with density of states, 2 runs (15 atoms, 245 k-points, 1,521-point k-mesh for the density of states, spin-polarised): 48 to 65 s each on 16 vCPUs.", "Of these, the runs added for the analysis of the shells (methods run: r²SCAN) used 17 vCPU-minutes.", "Of these, the runs added for the analysis of the Fermi level (methods run: r²SCAN) used 13 vCPU-minutes.", "A calculation may also rest on runs that weren't added for it."]}}